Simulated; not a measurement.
{"molecule": "MoOCl(OtBu)", "what": "How (tert-butoxo)chlorooxomolybdenum ionises, takes up an electron and breaks into ions, in the gas", "formula": "C4H9ClMoO2", "ligands": {"OtBu": "tert-butoxo"}, "about": "Each species is calculated as one molecule in vacuum, in its lowest form found. Molecules are chosen to fill series, and some have never been made.", "series": ["The ions of MoOClX, in the gas", "Ions by the loss of O from MoOClX, in the gas", "Ions by the loss of Cl from MoOClX, in the gas", "Ions by the loss of X from MoOClX, in the gas"], "method": {"program": "PySCF 2.15.1, with density fitting. Our own code converges most of its orbitals, by direct minimisation, moves the atoms, and does some of its sums in a faster order.", "structures": "Relaxed in ωB97X-D3(BJ) and def2-TZVP (def2-SVP on C and H past 12 atoms), with core potentials beyond Kr, and with diffuse s and p functions for an anion. Differences of its forces gave the harmonic vibrations. Hirshfeld's charges and spins rest on spherical, spin-restricted Hartree–Fock atoms in their ground configurations, with fractional fillings.", "search": "A neutral's shapes, conformers and spins were searched with the learned potential OrbMol-v2, and then with DFT. Each ion was relaxed in its likely spins, first in def2-SVP, from the neutral's structure, from forms that the potential proposed and, with up to 8 atoms, from stretched and bent ones. It's the lowest form that any start reached, even if its bonds changed. Other isomers weren't searched for, and may lie lower.", "energies": "Differences of single points on those structures, with all electrons and scalar relativity (X2C), in x2c-TZVPPall with diffuse s, p and d functions (on H, x2c-TZVPall with a diffuse s). Each electronic state is the lowest found in ωB97X-D3(BJ), and the other methods start from it. Open shells are unrestricted, and so is a singlet where that was found to lower it. The main method is ωB97M-V, whose VV10 term is added after convergence, and B2GP-PLYP is a double hybrid. Each species has the spin that is lowest in ωB97M-V, unless all three other functionals put another lower. PBE0, and r²SCAN more so, tend to spread a hole or an extra electron too widely, which makes such ions too stable. An anion counts only if it holds its electron, in ωB97M-V and at its own structure, since the energy of one that doesn't depends on the basis.", "shared_terms": "Every method's value includes the same spin–orbit shift, from two-component X2C with Boettger's screening, in a split-valence basis, with 30% exact and 70% non-collinear Slater exchange, whose spin part is scaled where a transition metal's spin would otherwise change. In tests that scaling itself lowered a state by up to 0.14 eV (2% of an ionisation energy), and which states had it isn't recorded. The shift can also miss much of a degenerate level's lowering, which matters most in small radicals of heavy metals. Adiabatic values and thresholds are for 0 K, with the same unscaled zero-point energies. Vertical ones have none. An affinity is positive where the anion lies below the neutral.", "neutrals_whose_search_was_refined_in_PBE0-D3(BJ)_in_dft": ["MoOCl", "OtBu"]}, "checks_against_measurements": ["On 24 measured vertical ionisation energies of transition metals' compounds (d⁰ and d¹⁰ halides and oxides, metallocenes and two carbonyls), ωB97M-V is off by a mean of 0.22 eV (2.3%), which passes the limit of 5% that was set beforehand, as do its trends. It had no case like this one, so this counts as unchecked.", "On 23 measured adiabatic ionisation energies of transition metals' compounds (small oxides, carbonyls, Cp compounds and three monofluorides), ωB97M-V is off by a mean of 0.22 eV (2.9%), which passes the limit of 5% that was set beforehand, as do its trends. It had no case like this one, so this counts as unchecked.", "On 36 measured adiabatic electron affinities of transition metals' compounds (mostly oxides and carbonyls, with only two halides), ωB97M-V is off by a mean of 0.20 eV (9.8%), which passes the limit of 12% that was set beforehand, as do its trends. It had no case like this one, so this counts as unchecked.", "On 14 measured vertical detachment energies (two thirds of them of metal halides' closed-shell anions), ωB97M-V is off by a mean of 0.13 eV (2.7%), but that is too few to judge. It gave no value for 1 more. Its mean signed error is -2.0%, and its largest is 0.22 eV. Its differences between related molecules are 17% off, and 5 of the 5 that are clearly not zero have the right sign. The other methods' mean errors are PBE0-D3(BJ) 11.1% on 14, r²SCAN-D4 15.0% on 14, B2GP-PLYP-D3(BJ) 5.4% on 14, CCSD(T) 1.2% on 14.", "On 16 measured thresholds of dissociative ionisation (of halomethanes, three hydrides and three carbonyls), ωB97M-V is off by a mean of 0.25 eV (2.1%), which passes the limit of 3% that was set beforehand, as do its trends. It had no case like this one, so this counts as unchecked.", "Vertical affinities and the other thresholds have no check of their own."], "check_of_the_search": "120 of these molecules, of up to 25 atoms, were drawn at random and calculated again from other starts, with twice the search. Of 63 main-group ones, 59 kept their ionisation energies and adiabatic affinity within 0.05 eV (about 0.5% of an ionisation energy), and in 1 a value changed by over 0.2 eV or only one search found the ion. Of 57 with a transition metal, 54 kept their ionisation energies and adiabatic affinity within 0.05 eV (about 0.5% of an ionisation energy), and in none a value changed by over 0.2 eV or only one search found the ion.", "check_in_a_second_code": "Psi4 1.11 repeated ωB97M-V's single points for 56 small molecules drawn at random, from its own first guess and with no search for the electronic state. Of 99 adiabatic ionisation energies and affinities, 88 agree within 0.02 eV (about 0.2% of an ionisation energy, or 1% of an affinity), and 9 differ by over 0.1 eV. In 8 of those Psi4's total energies are the higher, as they would be if it stopped in a higher state. The median difference is 0.3 meV. ", "doubts": ["Some of these results are doubtful; see the notes after them."], "ionisation": {"vertical_ionisation_energy": {"eV": {"ωB97M-V": 8.47, "PBE0-D3(BJ)": 8.31, "r²SCAN-D4": 8.0, "B2GP-PLYP-D3(BJ)": 8.05}, "agreement": "They agree on its sign, and span 0.47 eV (6% of ωB97M-V's).", "of_which_eV": {"spin–orbit": 0.0}}, "adiabatic_ionisation_energy": {"eV": {"ωB97M-V": 7.99, "PBE0-D3(BJ)": 7.86, "r²SCAN-D4": 7.61, "B2GP-PLYP-D3(BJ)": 7.62}, "agreement": "They agree on its sign, and span 0.38 eV (5% of ωB97M-V's).", "of_which_eV": {"zero-point": 0.02, "spin–orbit": 0.0}}, "the_ion's_relaxation_from_the_neutral's_structure_in_ωB97M-V_eV": -0.49, "the_orbital_that_is_emptied_in_ωB97M-V": {"percent_on": {"Mo 4d": 65, "Cl 3p": 15, "O 2p": 15}, "rms_radius_Å": 1.6, "without_that_electron_it_is_a": "doublet"}}, "attachment": {"vertical_electron_affinity": {"eV": {"ωB97M-V": 1.4, "PBE0-D3(BJ)": 1.21, "r²SCAN-D4": 1.17, "B2GP-PLYP-D3(BJ)": 1.28}, "agreement": "They agree on its sign, and span 0.23 eV (16% of ωB97M-V's).", "of_which_eV": {"spin–orbit": 0.0}}, "adiabatic_electron_affinity": {"eV": {"ωB97M-V": 1.6, "PBE0-D3(BJ)": 1.38, "r²SCAN-D4": 1.35, "B2GP-PLYP-D3(BJ)": 1.46}, "agreement": "They agree on its sign, and span 0.25 eV (16% of ωB97M-V's).", "of_which_eV": {"zero-point": 0.04, "spin–orbit": 0.01}}, "anion's_vertical_detachment_energy": {"eV": {"ωB97M-V": 1.75, "PBE0-D3(BJ)": 1.54, "r²SCAN-D4": 1.48, "B2GP-PLYP-D3(BJ)": 1.6}, "agreement": "They agree on its sign, and span 0.27 eV (15% of ωB97M-V's).", "of_which_eV": {"spin–orbit": 0.01}}, "the_ion's_relaxation_from_the_neutral's_structure_in_ωB97M-V_eV": -0.16, "the_extra_electron's_orbital_in_the_relaxed_anion_in_ωB97M-V": {"percent_on": {"Mo 4d": 71, "Mo 5s": 24}, "rms_radius_Å": 1.6, "without_that_electron_it_is_a": "triplet"}}, "breaking": {"a_threshold_is": "The least energy that an electron has to bring, for two parts at rest in their lowest forms. An ion can appear later than that, since no barrier or rate of breaking is calculated, and attachment happens only at the molecule's resonances, which aren't calculated either. A negative threshold means that the step gives out energy. To break a bond into neutrals or an ion pair, an electron usually has to excite the molecule first, which can take several eV more than the energy given. Only the breaks that are listed were calculated, and another, such as one within a ligand or the loss of H2 or HX, may need less.", "breaks": [{"parts": [{"species": "MoCl(OtBu)", "name": "(tert-butoxo)chloromolybdenum", "spins": {"MoCl(OtBu)": "quintet", "MoCl(OtBu)⁺": "quartet", "MoCl(OtBu)⁻": "sextet"}, "in_ωB97M-V_eV": {"adiabatic ionisation energy": 7.16, "adiabatic electron affinity": 1.42}}, {"species": "O", "name": "oxygen atom", "spins": {"O": "triplet", "O⁺": "quartet", "O⁻": "doublet"}, "in_ωB97M-V_eV": {"adiabatic ionisation energy": 13.79, "adiabatic electron affinity": 1.47}}], "thresholds": [{"bond dissociation energy at 0 K": "MoOCl(OtBu) → MoCl(OtBu) + O", "eV": {"ωB97M-V": 6.63, "PBE0-D3(BJ)": 6.52, "r²SCAN-D4": 6.85, "B2GP-PLYP-D3(BJ)": 6.96}, "agreement": "They agree on its sign, and span 0.44 eV (7% of ωB97M-V's).", "of_which_eV": {"zero-point": -0.09, "spin–orbit": 0.0}}, {"dissociative ionisation": "e⁻ + MoOCl(OtBu) → MoCl(OtBu)⁺ + O + 2 e⁻", "eV": {"ωB97M-V": 13.79, "PBE0-D3(BJ)": 13.63, "r²SCAN-D4": 13.85, "B2GP-PLYP-D3(BJ)": 13.93}, "agreement": "They agree on its sign, and span 0.30 eV (2% of ωB97M-V's).", "of_which_eV": {"zero-point": -0.08, "spin–orbit": 0.0}, "dissociation_energy_of_MoOCl(OtBu)⁺_into_these_in_ωB97M-V_eV": 5.8}, {"dissociative ionisation": "e⁻ + MoOCl(OtBu) → MoCl(OtBu) + O⁺ + 2 e⁻", "eV": {"ωB97M-V": 20.41, "PBE0-D3(BJ)": 20.35, "r²SCAN-D4": 20.54, "B2GP-PLYP-D3(BJ)": 20.61}, "agreement": "They agree on its sign, and span 0.26 eV (1% of ωB97M-V's).", "of_which_eV": {"zero-point": -0.09, "spin–orbit": 0.0}, "dissociation_energy_of_MoOCl(OtBu)⁺_into_these_in_ωB97M-V_eV": 12.42}, {"dissociative attachment": "e⁻ + MoOCl(OtBu) → MoCl(OtBu)⁻ + O", "eV": {"ωB97M-V": 5.2, "PBE0-D3(BJ)": 5.06, "r²SCAN-D4": 5.42, "B2GP-PLYP-D3(BJ)": 5.56}, "agreement": "They agree on its sign, and span 0.50 eV (10% of ωB97M-V's).", "of_which_eV": {"zero-point": -0.14, "spin–orbit": 0.01}, "dissociation_energy_of_MoOCl(OtBu)⁻_into_these_in_ωB97M-V_eV": 6.81}, {"dissociative attachment": "e⁻ + MoOCl(OtBu) → MoCl(OtBu) + O⁻", "eV": {"ωB97M-V": 5.16, "PBE0-D3(BJ)": 5.16, "r²SCAN-D4": 5.36, "B2GP-PLYP-D3(BJ)": 5.59}, "agreement": "They agree on its sign, and span 0.43 eV (8% of ωB97M-V's).", "of_which_eV": {"zero-point": -0.09, "spin–orbit": 0.0}, "dissociation_energy_of_MoOCl(OtBu)⁻_into_these_in_ωB97M-V_eV": 6.76}, {"ion pair": "e⁻ + MoOCl(OtBu) → MoCl(OtBu)⁺ + O⁻ + e⁻", "eV": {"ωB97M-V": 12.32, "PBE0-D3(BJ)": 12.26, "r²SCAN-D4": 12.36, "B2GP-PLYP-D3(BJ)": 12.56}, "agreement": "They agree on its sign, and span 0.30 eV (2% of ωB97M-V's).", "of_which_eV": {"zero-point": -0.08, "spin–orbit": 0.0}}]}, {"parts": [{"species": "MoO(OtBu)", "name": "(tert-butoxo)oxomolybdenum", "spins": {"MoO(OtBu)": "quartet", "MoO(OtBu)⁺": "triplet", "MoO(OtBu)⁻": "triplet"}, "in_ωB97M-V_eV": {"adiabatic ionisation energy": 7.4, "adiabatic electron affinity": 1.06}}, {"species": "Cl", "name": "chlorine atom", "spins": {"Cl": "doublet", "Cl⁺": "triplet", "Cl⁻": "singlet"}, "in_ωB97M-V_eV": {"adiabatic ionisation energy": 12.99, "adiabatic electron affinity": 3.59}}], "thresholds": [{"bond dissociation energy at 0 K": "MoOCl(OtBu) → MoO(OtBu) + Cl", "eV": {"ωB97M-V": 4.37, "PBE0-D3(BJ)": 4.32, "r²SCAN-D4": 4.39, "B2GP-PLYP-D3(BJ)": 4.38}, "agreement": "They agree on its sign, and span 0.07 eV (2% of ωB97M-V's).", "of_which_eV": {"zero-point": -0.04, "spin–orbit": -0.04}}, {"dissociative ionisation": "e⁻ + MoOCl(OtBu) → MoO(OtBu)⁺ + Cl + 2 e⁻", "eV": {"ωB97M-V": 11.77, "PBE0-D3(BJ)": 11.78, "r²SCAN-D4": 11.87, "B2GP-PLYP-D3(BJ)": 11.71}, "agreement": "They agree on its sign, and span 0.16 eV (1% of ωB97M-V's).", "of_which_eV": {"zero-point": -0.04, "spin–orbit": -0.04}, "dissociation_energy_of_MoOCl(OtBu)⁺_into_these_in_ωB97M-V_eV": 3.78}, {"dissociative ionisation": "e⁻ + MoOCl(OtBu) → MoO(OtBu) + Cl⁺ + 2 e⁻", "eV": {"ωB97M-V": 17.36, "PBE0-D3(BJ)": 17.29, "r²SCAN-D4": 17.41, "B2GP-PLYP-D3(BJ)": 17.27}, "agreement": "They agree on its sign, and span 0.14 eV (1% of ωB97M-V's).", "of_which_eV": {"zero-point": -0.04, "spin–orbit": -0.01}, "dissociation_energy_of_MoOCl(OtBu)⁺_into_these_in_ωB97M-V_eV": 9.37}, {"dissociative attachment": "e⁻ + MoOCl(OtBu) → MoO(OtBu)⁻ + Cl", "eV": {"ωB97M-V": 3.31, "PBE0-D3(BJ)": 3.54, "r²SCAN-D4": 3.65, "B2GP-PLYP-D3(BJ)": 3.45}, "agreement": "They agree on its sign, and span 0.34 eV (10% of ωB97M-V's).", "of_which_eV": {"zero-point": -0.07, "spin–orbit": -0.04}, "dissociation_energy_of_MoOCl(OtBu)⁻_into_these_in_ωB97M-V_eV": 4.92}, {"dissociative attachment": "e⁻ + MoOCl(OtBu) → MoO(OtBu) + Cl⁻", "eV": {"ωB97M-V": 0.79, "PBE0-D3(BJ)": 0.8, "r²SCAN-D4": 0.82, "B2GP-PLYP-D3(BJ)": 0.88}, "agreement": "They agree on its sign, and span 0.09 eV (11% of ωB97M-V's).", "of_which_eV": {"zero-point": -0.04, "spin–orbit": 0.0}, "dissociation_energy_of_MoOCl(OtBu)⁻_into_these_in_ωB97M-V_eV": 2.39}, {"ion pair": "e⁻ + MoOCl(OtBu) → MoO(OtBu)⁺ + Cl⁻ + e⁻", "eV": {"ωB97M-V": 8.18, "PBE0-D3(BJ)": 8.26, "r²SCAN-D4": 8.3, "B2GP-PLYP-D3(BJ)": 8.2}, "agreement": "They agree on its sign, and span 0.12 eV (1% of ωB97M-V's).", "of_which_eV": {"zero-point": -0.04, "spin–orbit": 0.0}}]}, {"parts": [{"species": "MoOCl", "name": "chlorooxomolybdenum", "spins": {"MoOCl": "quartet", "MoOCl⁺": "triplet", "MoOCl⁻": "triplet"}, "in_ωB97M-V_eV": {"adiabatic ionisation energy": 8.26, "adiabatic electron affinity": 1.53}}, {"species": "OtBu", "name": "tert-butoxyl radical", "spins": {"OtBu": "doublet", "OtBu⁺": "singlet", "OtBu⁻": "singlet"}, "in_ωB97M-V_eV": {"adiabatic ionisation energy, to OtBu⁺ (rearranged)": 5.83, "adiabatic electron affinity": 1.78}, "notes": ["OtBu⁺ has 1 stretched or broken C–C bond (2.40 Å) and 1 new C–O contact at a bonding distance (1.47 Å).", "In the search's def2-SVP, the lowest form with the neutral's bonds is a triplet 3.6 eV higher, which may not be a minimum."]}], "thresholds": [{"bond dissociation energy at 0 K": "MoOCl(OtBu) → MoOCl + OtBu", "eV": {"ωB97M-V": 4.24, "PBE0-D3(BJ)": 4.14, "r²SCAN-D4": 4.18, "B2GP-PLYP-D3(BJ)": 4.43}, "agreement": "They agree on its sign, and span 0.29 eV (7% of ωB97M-V's).", "of_which_eV": {"zero-point": -0.1, "spin–orbit": 0.0}}, {"dissociative ionisation": "e⁻ + MoOCl(OtBu) → MoOCl⁺ + OtBu + 2 e⁻", "eV": {"ωB97M-V": 12.5, "PBE0-D3(BJ)": 12.47, "r²SCAN-D4": 12.55, "B2GP-PLYP-D3(BJ)": 12.64}, "agreement": "They agree on its sign, and span 0.17 eV (1% of ωB97M-V's).", "of_which_eV": {"zero-point": -0.09, "spin–orbit": 0.0}, "dissociation_energy_of_MoOCl(OtBu)⁺_into_these_in_ωB97M-V_eV": 4.51}, {"dissociative ionisation": "e⁻ + MoOCl(OtBu) → MoOCl + OtBu⁺ (rearranged) + 2 e⁻", "eV": {"ωB97M-V": 10.07, "PBE0-D3(BJ)": 10.05, "r²SCAN-D4": 10.11, "B2GP-PLYP-D3(BJ)": 10.24}, "agreement": "They agree on its sign, and span 0.19 eV (2% of ωB97M-V's).", "of_which_eV": {"zero-point": -0.05, "spin–orbit": 0.0}, "dissociation_energy_of_MoOCl(OtBu)⁺_into_these_in_ωB97M-V_eV": 2.08}, {"dissociative attachment": "e⁻ + MoOCl(OtBu) → MoOCl⁻ + OtBu", "eV": {"ωB97M-V": 2.71, "PBE0-D3(BJ)": 2.85, "r²SCAN-D4": 2.91, "B2GP-PLYP-D3(BJ)": 2.98}, "agreement": "They agree on its sign, and span 0.27 eV (10% of ωB97M-V's).", "of_which_eV": {"zero-point": -0.11, "spin–orbit": -0.01}, "dissociation_energy_of_MoOCl(OtBu)⁻_into_these_in_ωB97M-V_eV": 4.31}, {"dissociative attachment": "e⁻ + MoOCl(OtBu) → MoOCl + OtBu⁻", "eV": {"ωB97M-V": 2.47, "PBE0-D3(BJ)": 2.48, "r²SCAN-D4": 2.47, "B2GP-PLYP-D3(BJ)": 2.6}, "agreement": "They agree on its sign, and span 0.13 eV (5% of ωB97M-V's).", "of_which_eV": {"zero-point": -0.15, "spin–orbit": 0.0}, "dissociation_energy_of_MoOCl(OtBu)⁻_into_these_in_ωB97M-V_eV": 4.07}, {"ion pair": "e⁻ + MoOCl(OtBu) → MoOCl⁻ + OtBu⁺ (rearranged) + e⁻", "eV": {"ωB97M-V": 8.54, "PBE0-D3(BJ)": 8.76, "r²SCAN-D4": 8.84, "B2GP-PLYP-D3(BJ)": 8.79}, "agreement": "They agree on its sign, and span 0.30 eV (4% of ωB97M-V's).", "of_which_eV": {"zero-point": -0.06, "spin–orbit": -0.01}}]}], "notes": ["In ωB97M-V the lowest dissociative ionisation here is e⁻ + MoOCl(OtBu) → MoOCl + OtBu⁺ (rearranged) + 2 e⁻, at 10.07 eV. It's the lowest in the other methods too.", "Of the thresholds given, the lowest whose ion keeps its own bonds is e⁻ + MoOCl(OtBu) → MoO(OtBu)⁺ + Cl + 2 e⁻, at 11.77 eV.", "In ωB97M-V the lowest dissociative attachment here is e⁻ + MoOCl(OtBu) → MoO(OtBu) + Cl⁻, at 0.79 eV. It's the lowest in the other methods too."]}, "structures": [{"species": "MoOCl(OtBu)", "spin": "triplet", "⟨S²⟩_in_ωB97M-V": 2.01, "spins_relaxed": ["singlet", "triplet"], "electronic_energies_of_other_low_spins_over_this_one_eV": {"singlet": {"ωB97M-V": 0.18, "PBE0-D3(BJ)": 0.23, "r²SCAN-D4": 0.14, "B2GP-PLYP-D3(BJ)": 0.19, "note": "This is a mixture of spins (⟨S²⟩ is 0.73 in ωB97M-V), so the pure singlet's gap may differ much."}}, "starts_relaxed": {"by the learned potential": 66, "by DFT": 5}, "in_ωB97X-D3(BJ)": {"parts": [{"part": "Mo", "count": 1, "Hirshfeld_charge_e": 0.73, "Hirshfeld_spin": 1.81}, {"part": "O", "count": 1, "distances_Å": {"Mo–O": 1.656}, "Hirshfeld_charge_e": -0.35, "Hirshfeld_spin": -0.02}, {"part": "Cl", "count": 1, "distances_Å": {"Mo–Cl": 2.292}, "Hirshfeld_charge_e": -0.27, "Hirshfeld_spin": 0.11}, {"part": "OtBu", "count": 1, "distances_Å": {"Mo–O": 1.863}, "Hirshfeld_charge_e": -0.11, "Hirshfeld_spin": 0.1}], "angles_degrees": {"Cl–Mo–O": [115, 117], "O–Mo–O": [127]}, "zero_point_energy_eV": 3.552, "atoms_Å": "Mo 0.000 0.000 0.000; O -0.818 1.186 -0.816; Cl 0.776 0.508 2.096; C -1.197 -3.157 -1.681; C 0.207 -2.557 -1.754; C 0.374 -1.690 -3.003; C 1.281 -3.641 -1.682; O 0.384 -1.723 -0.597; H -1.958 -2.361 -1.706; H -1.375 -3.830 -2.534; H -1.319 -3.731 -0.751; H -0.387 -0.893 -3.027; H 1.372 -1.226 -3.018; H 0.261 -2.296 -3.916; H 1.196 -4.327 -2.539; H 2.284 -3.187 -1.694; H 1.174 -4.222 -0.753"}}, {"species": "MoOCl(OtBu)⁺", "spin": "doublet", "⟨S²⟩_in_ωB97M-V": 0.75, "spins_relaxed": ["doublet", "quartet"], "starts_relaxed": {"by the learned potential": 32, "by DFT": 4}, "in_ωB97X-D3(BJ)": {"parts": [{"part": "Mo", "count": 1, "Hirshfeld_charge_e": 1.03, "Hirshfeld_spin": 0.92}, {"part": "O", "count": 1, "distances_Å": {"Mo–O": 1.633}, "Hirshfeld_charge_e": -0.21, "Hirshfeld_spin": 0.01}, {"part": "Cl", "count": 1, "distances_Å": {"Mo–Cl": 2.194}, "Hirshfeld_charge_e": -0.03, "Hirshfeld_spin": 0.03}, {"part": "OtBu", "count": 1, "distances_Å": {"Mo–O": 1.756}, "Hirshfeld_charge_e": 0.22, "Hirshfeld_spin": 0.04}], "angles_degrees": {"Cl–Mo–O": [113, 117], "O–Mo–O": [112]}, "zero_point_energy_eV": 3.568, "atoms_Å": "Mo 0.000 0.000 0.000; O 0.964 1.300 -0.223; Cl 0.407 -1.071 1.871; C -0.755 -1.874 -3.587; C 0.456 -1.437 -2.780; C 1.179 -0.239 -3.368; C 1.381 -2.584 -2.409; O -0.127 -0.970 -1.457; H -1.438 -1.032 -3.769; H -0.405 -2.248 -4.561; H -1.297 -2.686 -3.081; H 0.488 0.600 -3.542; H 2.005 0.093 -2.721; H 1.609 -0.527 -4.338; H 1.823 -2.991 -3.331; H 2.204 -2.242 -1.763; H 0.831 -3.393 -1.907"}}, {"species": "MoOCl(OtBu)⁻", "spin": "doublet", "⟨S²⟩_in_ωB97M-V": 0.76, "spins_relaxed": ["doublet", "quartet"], "electronic_energies_of_other_low_spins_over_this_one_eV": {"quartet": {"ωB97M-V": 0.34, "PBE0-D3(BJ)": 0.17, "r²SCAN-D4": 0.18, "B2GP-PLYP-D3(BJ)": 0.39}}, "starts_relaxed": {"by the learned potential": 56, "by DFT": 6}, "in_ωB97X-D3(BJ)": {"parts": [{"part": "Mo", "count": 1, "Hirshfeld_charge_e": 0.29, "Hirshfeld_spin": 0.91}, {"part": "O", "count": 1, "distances_Å": {"Mo–O": 1.678}, "Hirshfeld_charge_e": -0.47, "Hirshfeld_spin": -0.03}, {"part": "Cl", "count": 1, "distances_Å": {"Mo–Cl": 2.353}, "Hirshfeld_charge_e": -0.41, "Hirshfeld_spin": 0.06}, {"part": "OtBu", "count": 1, "distances_Å": {"Mo–O": 1.938}, "Hirshfeld_charge_e": -0.41, "Hirshfeld_spin": 0.05}], "angles_degrees": {"Cl–Mo–O": [118, 120], "O–Mo–O": [122]}, "zero_point_energy_eV": 3.517, "atoms_Å": "Mo 0.000 0.000 0.000; O -0.103 1.596 -0.507; Cl -1.253 -0.718 1.857; C -0.355 -3.149 -1.736; C 0.789 -2.179 -2.065; C 0.426 -1.333 -3.293; C 2.084 -2.962 -2.328; O 1.022 -1.335 -0.964; H -1.271 -2.576 -1.521; H -0.551 -3.846 -2.569; H -0.103 -3.732 -0.835; H -0.485 -0.752 -3.078; H 1.238 -0.621 -3.509; H 0.255 -1.962 -4.185; H 1.976 -3.650 -3.185; H 2.907 -2.260 -2.538; H 2.354 -3.548 -1.435"}}], "notes_on_the_results": {"doubts": ["The methods disagree on the spin of MoOCl⁻: the quintet is lower in PBE0-D3(BJ) and r²SCAN-D4, by up to 0.12 eV. The relaxed MoOCl⁻ is taken as the triplet in every method."]}, "run_times": ["search over shapes, conformers and spins, with the learned potential OrbMol-v2, 3 runs (16 to 17 atoms): 59 to 101 s each on 4 vCPUs (AMD EPYC).", "ωB97X-D3(BJ) relaxations of a neutral species, with its vibrations, and its single points in four functionals and with spin–orbit coupling, and its ions at that structure, its Hartree–Fock orbitals and its dipole in small fields, in PySCF, 3 runs (16 to 17 atoms): 1,956 to 2,757 s each on 8 vCPUs (AMD EPYC, Intel Xeon).", "search over the ions' shapes, conformers and spins, with the learned potential OrbMol-v2, 5 runs (3 to 17 atoms): 30 to 132 s each on 4 vCPUs (AMD EPYC, Intel Xeon).", "ωB97X-D3(BJ) relaxations of a cation, with its vibrations, and its single points in four functionals and with spin–orbit coupling, in PySCF, 3 runs (16 to 17 atoms): 1,257 to 1,906 s each on 8 vCPUs (AMD EPYC, Intel Xeon).", "ωB97X-D3(BJ) relaxations of an anion, with its vibrations, and its single points in four functionals and with spin–orbit coupling, in PySCF, 3 runs (16 to 17 atoms): 1,570 to 3,554 s each on 8 vCPUs (AMD EPYC, Intel Xeon).", "ωB97X-D3(BJ) relaxations of a neutral species, with its vibrations, and its single points in four functionals and with spin–orbit coupling, and its ions at that structure, its Hartree–Fock orbitals and its dipole in small fields, in PySCF, 4 runs (1 to 14 atoms): 20 to 989 s each on 4 vCPUs (AMD EPYC).", "ωB97X-D3(BJ) relaxations of a cation, with its vibrations, and its single points in four functionals and with spin–orbit coupling, in PySCF, 4 runs (1 to 14 atoms): 7 to 439 s each on 4 vCPUs (AMD EPYC).", "ωB97X-D3(BJ) relaxations of an anion, with its vibrations, and its single points in four functionals and with spin–orbit coupling, in PySCF, 4 runs (1 to 14 atoms): 10 to 778 s each on 4 vCPUs (AMD EPYC)."]}